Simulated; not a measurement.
{"formula": "NaP15", "space_group": "P-1", "property": "point defect", "of": {"defect": "C on P's site", "site": ["P", "2i", 0.0221, 0.4446, 0.3361]}, "method": {"name": "r²SCAN+rVV10 supercell at one k-point, searched from several starting structures in PBEsol, corrected for its size, and set against HSE06's band edges", "program": "VASP 6.6.1, with our DFT code for the band edges and the permittivity, our DFT code for the search for higher spins, and pydefect 0.10.1 for the correction", "known_error": "Twenty-four acceptors' levels were 0.26 eV from measured ones on average, and mostly too deep; formation energies were 0.5 eV off for Schottky and Frenkel pairs, nearly all in halides, and a like calculation of neutral oxygen vacancies was 0.8 eV off."}, "notes": ["Only the nearest neighbours are listed, so longer bonds may be left out.", "The remaining notes are on the crystal's structure and ground state.", "The gap in r²SCAN+rVV10 is typically 20 to 30% too narrow, by our tests."], "caution": "Some of these results are doubtful; see the notes after them.", "values": {"host_band_gap_eV": 2.04, "stable_charges": null, "transition_levels": [{"charges": "+1/0", "above_valence_band_eV": null, "below_conduction_band_eV": null}, {"charges": "0/-1", "above_valence_band_eV": 0.59, "below_conduction_band_eV": 1.45}], "formation_energy_with_fermi_level_at_valence_band_top_eV": {"+1": null, "0": 2.29, "-1": 2.88}, "formation_energy_with_fermi_level_in_mid_gap_eV": 1.86, "growth_for_these_energies": {"favours_the_defect": "most", "chemical_potentials_from_elements_at_0_K_eV": {"C": 0.0, "P": -0.02}, "in_equilibrium_with": ["elemental C", "solid NaP₇ from the Materials Project"]}, "unpaired_electrons": {"+1": null, "0": 1, "-1": 0}, "capture_of_a_carrier": {"charge_before": 0, "captures": "electron", "zero_phonon_line_eV": 1.45, "relaxation_energy_eV": 0.18, "mean_phonon_energy_meV": 32, "huang_rhys_factor": null, "classical_barrier_to_nonradiative_capture_eV": null, "emission_peak_if_radiative_eV": 1.28, "emission_width_at_300_K_eV": 0.24}}, "structure": {"cell": {"a": 6.965, "b": 9.101, "c": 11.546, "alpha": 92.58, "beta": 100.03, "gamma": 106.96}, "sites": [["Na", "2i", 0.2109, 0.2113, 0.4985], ["P", "2i", 0.0122, 0.3392, 0.9037], ["P", "2i", 0.0221, 0.4446, 0.3361], ["P", "2i", 0.0193, 0.9013, 0.1614], ["P", "2i", 0.1073, 0.9133, 0.3515], ["P", "2i", 0.1054, 0.758, 0.7959], ["P", "2i", 0.2147, 0.5945, 0.2312], ["P", "2i", 0.2582, 0.4796, 0.6703], ["P", "2i", 0.2859, 0.8635, 0.6662], ["P", "2i", 0.3074, 0.9883, 0.0942], ["P", "2i", 0.3119, 0.4533, 0.8631], ["P", "2i", 0.3382, 0.6885, 0.9326], ["P", "2i", 0.3487, 0.8082, 0.3556], ["P", "2i", 0.3765, 0.2377, 0.1354], ["P", "2i", 0.4656, 0.0804, 0.7726], ["P", "2i", 0.4937, 0.7152, 0.6716]], "relaxed_in": "r²SCAN+rVV10", "starting_structure": "a calculated one from the Materials Project"}, "ground_state": {"method": "r²SCAN+rVV10", "program": "our DFT code", "energy_above_hull_meV_per_atom": 0, "magnetic_order": "none"}, "notes_on_the_results": {"notes": ["Charges from +1 to −1 were calculated, in a supercell of 64 atoms whose images lie 9.7 Å apart. There, at one mean-value k-point, away from Γ, VASP relaxed ten defect structures with PBEsol, and then, with r²SCAN+rVV10, the best at each charge that the defect held. A relaxation stops, often at its first step in the second functional, once it is predicted to gain under 4 meV more in the first or 8 meV in the second, and that gain is counted. One that runs out of steps may have up to 50 meV left. The size correction (after Kumagai and Oba) uses a static permittivity of 7.7 to 11.4 by axis. Of three sites it is on the one that is lowest at a charge of −1, by 0.38 and 0.81 eV in PBEsol. Its other charges were started only there, and on another site its levels may differ. Of the 15 sites that P has, only three were calculated.", "Aligned by the mean electrostatic potential, HSE06's valence-band top lies 0.26 eV below r²SCAN+rVV10's, and its conduction-band bottom 0.24 eV above r²SCAN+rVV10's, whose gap is 1.54 eV with the supercell's settings. Unless it is said below, a deep level stays put while those edges move, so its depth changes by that edge's shift.", "At a charge of −1, it has 3 P at 1.80 Å, where P had 3 P at 2.19 to 2.24 Å, and lies 0.3 Å off the site. At a charge of 0, with one unpaired electron and 37% of the atoms' spin on one P, it has 3 P at 1.80 Å, where P had 3 P at 2.19 to 2.24 Å, and lies 0.3 Å off the site. At a charge of +1, it has 3 P at 1.80 Å, where P had 3 P at 2.19 to 2.24 Å, and lies 0.4 Å off the site.", "Where a closed shell's last filled and first empty orbitals lay close in energy and were at least partly localised, our DFT code relaxed it in r²SCAN+rVV10 both without spin and as a triplet. For the charge of +1, where they lay 0.12 eV apart, the triplet puts a hole into the valence band, and so isn't counted as a state of the defect; its total energy is 0.05 eV lower than the closed shell's. With the true, wider gap the defect might hold such a triplet, so the spin at +1 is unsure in r²SCAN+rVV10. No state with opposed spins and no net moment was sought.", "At a charge of 0 the defect can capture an electron from the conduction-band bottom, which frees 1.45 eV. The atoms then move, by 2.3 amu^½ Å in mass-weighted distance, and give 0.18 eV to phonons, so the emission peaks at 1.28 eV. Of that relaxation, 0.03 eV is the correction for the cell's size, mostly for the ions' polarisation beyond it. The motion and its forces are only those within the cell. By the forces that set off that motion, the phonons' mean energy is 32 meV. That makes the band 0.18 eV wide at half its height in the cold, and 0.24 eV at 300 K. The classical barrier to capture and the Huang–Rhys factor are too sensitive to the small forces that were left on the initial structure to be given. Any error in HSE06's gap passes into these energies. Stiff modes rule the phonons' mean energy, so a Huang–Rhys factor made from it would be a lower bound. In our tests in GaN, this method's emission peaks were 0.15 to 0.9 eV too low.", "This method gives each carrier all of its band edge's move from r²SCAN to HSE06, or none of it, though a carrier may really take a part. Carriers that several atoms near the defect share are given none, which may leave the calculated state too low at a charge of +1 and 0. So the energy at a charge of +1 turns on that, and isn't settled. That leaves the list of stable charges and the level (+1/0) unsettled.", "These numbers aren't settled, and are only for information. The charges that came out stable are +1, 0 and −1. With the Fermi level at the valence-band top, the formation energy came out at 2.23 eV at a charge of +1. Counted from the valence-band top, the runs put the level (+1/0) at 0.06 eV."]}, "run_times": {"this_property": ["Our DFT code, r²SCAN single point, 2 runs (32 atoms): 8 s (18 k-points) and 24 s (72 k-points) on 16 vCPUs (AMD EPYC).", "Our DFT code, r²SCAN single point with band energies, 3 runs (32 atoms, 18 k-points): from 15 s (bands at 30 k-points) to 31 s (bands at 96 k-points) on 16 vCPUs (AMD EPYC), summing to 71 s.", "Our DFT code, HSE06 single point with band energies (32 atoms, 18 k-points, bands at 5 k-points): 4.5 min on 32 vCPUs (Intel Xeon).", "Our DFT code, r²SCAN single point with band energies (32 atoms, 30 k-points, bands at 4 k-points): 16 s on 16 vCPUs (Intel Xeon).", "Our DFT code, r²SCAN DFPT Γ-point phonons, permittivity and Born charges with their ground state (32 atoms, 24 k-points, further k-points of its own for the field's response): 4.3 min on 16 vCPUs (Intel Xeon).", "pydefect, finite-size charge corrections, 12 runs: 2 to 3 s each on 4 vCPUs (AMD EPYC), summing to 31 s.", "Our DFT code, r²SCAN+rVV10 relaxation of a supercell's atoms, to compare its spins, 2 runs (64 atoms, 1 k-point): 2.0 min (4 steps) and 6.0 min (spin-polarised, 6 steps) on 4 vCPUs (Intel Xeon).", "Its runs, timed or not, include those on the perfect crystal, and any on an element, but not those behind its hull of competing phases."]}}